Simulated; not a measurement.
{"formula": "CsMgMn2I8", "space_group": "R-3", "property": "relaxed structure and formation energy", "method": {"name": "r²SCAN+U+rVV10 (U = 1.7 eV on Mn)", "program": "dft", "known_error": "On oxides and halides with a U in our tests, it missed measured formation enthalpies by 0.03 eV per atom and volumes by 2% on average. Its competing phases and elements may have used any of our builds. Put on one zero, their energies agreed within 0.13 meV per atom in nine of ten, but about one magnetic run in fifty ended in another state."}, "notes": ["A learned potential took the relaxation's first steps, and DFT finished it. No distortion of lower symmetry was looked for, except any that an order of spins or orbitals brings, so the crystal may be unstable against one.", "The values with spin–orbit coupling rest on a further run, with no atom moved and the spins started along c. All the others leave it out.", "The hull is built from a list of measured and predicted phases of these elements, in the same method. Most of those were relaxed by a learned potential and then loosely by DFT, which in a few left the potential's cell as it was.", "The energies of the metals with a U, and of O₂, F₂ and Cl₂, each have a shift that is fitted to measured formation enthalpies.", "The states at the Fermi level are averaged over about 0.1 eV.", "A label such as I1 counts that element's sites, in the structure's order.", "The formation energy is relative to bcc Cs, hcp Mg, Mn's fitted energy and solid I₂.", "Our list of phases has no other structure of this formula, so none was compared.", "r²SCAN+U+rVV10 can choose the wrong magnetic order, or give one to a crystal that really has none."], "caution": "Some of these results are doubtful; see the notes after them.", "values": {"formation_energy_eV_per_atom": -0.948, "energy_above_hull_meV_per_atom": 97, "band_gap_eV": 0.0, "states_at_fermi_level_per_eV_per_atom": 0.61, "unenhanced_sommerfeld_coefficient_mJ_per_K2_per_mol_of_atoms": 1.45, "density_g_per_cm3": 4.56, "volume_Å3_per_atom": 38.9, "magnetic_order": "ferromagnetic", "kind_of_order_is_decided_in_this_method": true, "net_moment_μB_per_formula_unit": 9.0, "formation_energy_with_spin_orbit_eV_per_atom": -0.943, "band_gap_with_spin_orbit_eV": 0.0, "states_at_fermi_level_with_spin_orbit_per_eV_per_atom": 0.56, "dimensions_of_bonding": 3, "is_polar": false, "nearest_neighbours_Å": {"Mn–I": 2.67, "Mg–I": 2.91, "Cs–I": 4.12}, "neighbours": {"Cs": "12 I (6 at 4.12 and 6 at 4.20 Å) [CsI₁₂ cuboctahedron]", "Mg": "6 I at 2.91 Å [MgI₆ octahedron]", "Mn": "4 I (1 at 2.67 and 3 at 2.70 Å) [MnI₄ tetrahedron, angles 106 to 112°]", "I1": "1 Mn at 2.67 Å and 3 Cs at 4.20 Å", "I2": "1 Mn at 2.70 Å, 1 Mg at 2.91 Å and 1 Cs at 4.12 Å"}, "lowest_mixture_of_other_formulas": [{"formula": "MnI2", "space_group": "P-3m1", "share_of_atoms": 0.325, "formation_energy_eV_per_atom": -0.848, "structure_is_from": "the Materials Project"}, {"formula": "Mg5MnI12", "space_group": "C2/m", "share_of_atoms": 0.3, "formation_energy_eV_per_atom": -1.16, "structure_is_from": "Alexandria"}, {"formula": "CsMnI3", "space_group": "P6_3/mmc", "share_of_atoms": 0.208, "formation_energy_eV_per_atom": -1.257, "structure_is_from": "the Materials Project"}, {"formula": "CsI3", "space_group": "Pnma", "share_of_atoms": 0.167, "formation_energy_eV_per_atom": -0.954, "structure_is_from": "the Materials Project"}], "energy_above_that_mixture_meV_per_atom": 97}, "structure": {"cell": {"a": 7.278, "c": 30.532}, "sites": [["Cs", "3a", 0, 0, 0], ["Mg", "3b", 0, 0, 0.5], ["Mn", "6c", 0, 0, 0.2467], ["I", "6c", 0, 0, 0.334], ["I", "18f", 0.025, 0.3377, 0.5552]], "relaxed_in": "r²SCAN+U+rVV10 (U = 1.7 eV on Mn)", "before_relaxation": {"source": "a calculated one from the Alexandria database", "space_group": "R-3", "cell": {"a": 7.431, "c": 31.768}, "sites": [["Cs", "3a", 0, 0, 0], ["Mg", "3b", 0, 0, 0.5], ["Mn", "6c", 0, 0, 0.2449], ["I", "6c", 0, 0, 0.3271], ["I", "18f", 0.0073, 0.3259, 0.5546]]}}, "notes_on_the_results": {"notes": ["Through its 6 I, Mg shares corners with 6 Mn. Through its 4 I, Mn shares corners with 3 Mg. That count leaves out Cs.", "Occupations of the d shells' natural orbitals, out of 1 for each spin, with U = 1.7 eV on Mn: Mn, majority 1.00 × 2, 0.99 × 2, 0.98 and minority 0.09, 0.08 × 2, 0.04 × 2.", "The electrons with a U may settle in several states, and this is the lowest that a search found in this cell.", "Its Fermi level lies about 0.2 eV below a gap of about 2.9 eV, with 1 hole between them for every 12 atoms.", "The crystal comes out as a metal with its U, which suits insulators: a U favours moments, and an order of charges or orbitals that would open a gap can be missed."]}, "run_times": {"relaxation_and_ground_state": ["The learned potential PET-OMat, first guess at the structure, which DFT may not use (12 atoms): 12 s on 4 vCPUs (AMD EPYC).", "r²SCAN+U+rVV10 single point, 5 runs (12 atoms, spin-polarised): from 13 s (16 k-points, light settings) to 27 s (25 k-points) on 4 vCPUs (Intel Xeon), summing to 1.8 min.", "r²SCAN+U+rVV10 single point, 15 runs (spin-polarised): from 7 s (12 atoms, 49 k-points, light settings) to 2.0 min (24 atoms, 32 k-points, light settings) on 16 vCPUs, summing to 7.0 min.", "r²SCAN+U+rVV10 search for the lowest filling of the orbitals, 2 runs (12 atoms, 2×2×2 k-mesh, spin-polarised, light settings): 92 s to 1.9 min each on 4 vCPUs (Intel Xeon).", "r²SCAN+U+rVV10 search for the lowest filling of the orbitals (24 atoms, 4 k-points, spin-polarised, light settings): 54 s on 16 vCPUs (Intel Xeon).", "r²SCAN+U+rVV10 relaxation, 7 runs (spin-polarised): from 39 s (12 atoms, 196 k-points, 2 steps) to 5.0 min (24 atoms, 48 k-points, 9 steps) on 16 vCPUs (Intel Xeon), summing to 16 min.", "r²SCAN+U+rVV10 single point with band energies, 3 runs (12 atoms, 196 k-points, spin-polarised): from 30 s (bands at 15 k-points) to 90 s (bands at 98 k-points) on 16 vCPUs (Intel Xeon), summing to 3.1 min.", "r²SCAN+U+rVV10 single point with density of states (12 atoms, 49 k-points, 392-point k-mesh for the density of states, spin-polarised): 31 s on 16 vCPUs (Intel Xeon).", "r²SCAN+U+rVV10+SOC single point with density of states (12 atoms, 49 k-points, 392-point k-mesh for the density of states): 74 s on 16 vCPUs (Intel Xeon).", "Together these used 8.0 vCPU-hours."]}}